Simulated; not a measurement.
{"series": "Permittivity and gap: rutile TiO₂ with 2 Al for Ti and 1 O vacancy in 16 formula units, in the lowest arrangement found, as a (110) film under biaxial strain", "what_changes": "the strain", "about": "These values are gathered from the members' own records, and the series may have further members that aren't given here. A pair of members is compared in the methods that have both. The methods disagree on it if two put it in opposite orders, each by more than any stated margin, and it's otherwise too close to tell if one is within that margin. Signs are counted likewise. A percentage is null where the mean size is within the margin. Agreement between methods doesn't show that they're right.", "quantities": [{"quantity": "1000 over the static permittivity normal to the film", "methods_and_checks": ["DFT in VASP at 0 K, in small ordered cells, from structures that the learned potential PET-MAD proposed. Each functional has its own relaxations. A ferroelectric cell's permittivity is that of one frozen domain. So a dopant or strain that makes it more polar can lower it here, and yet raise it at room temperature, by bringing the Curie point nearer. No such permittivity has a check against measurements. Of the checks against measurements that bear on such cells, r²SCAN+rVV10 passed 1 and missed 4, as the members' records say. It missed the check of changes with doping and alloying. A doped cell is one arrangement in one shape of cell, either of which can decide the sign of a change. Undoped rutile TiO₂ is much too soft here. Its permittivity in r²SCAN+rVV10 is about 270 along a and 440 along c, against a measured 90 and 167 at room temperature, and 115 and 251 at 4 K (Samara and Peercy). So it probably turns polar too readily with strain or dopants. In PBEsol even the stress-free crystal distorts, by its vibration at (½, ½, ¼), which the real one doesn't."]}, {"quantity": "1000 over the mean static permittivity", "methods_and_checks": ["DFT in VASP at 0 K, in small ordered cells, from structures that the learned potential PET-MAD proposed. Each functional has its own relaxations. A ferroelectric cell's permittivity is that of one frozen domain. So a dopant or strain that makes it more polar can lower it here, and yet raise it at room temperature, by bringing the Curie point nearer. No such permittivity has a check against measurements. Of the checks against measurements that bear on such cells, r²SCAN+rVV10 passed 1 and missed 4, as the members' records say. It missed the check of changes with doping and alloying. A doped cell is one arrangement in one shape of cell, either of which can decide the sign of a change. Undoped rutile TiO₂ is much too soft here. Its permittivity in r²SCAN+rVV10 is about 270 along a and 440 along c, against a measured 90 and 167 at room temperature, and 115 and 251 at 4 K (Samara and Peercy). So it probably turns polar too readily with strain or dopants. In PBEsol even the stress-free crystal distorts, by its vibration at (½, ½, ¼), which the real one doesn't."]}, {"quantity": "the permittivity between fields of ±1 MV/cm normal to the film", "methods_and_checks": ["DFT in VASP at 0 K, in small ordered cells, from structures that the learned potential PET-MAD proposed. Each functional has its own relaxations. Of the checks against measurements that bear on such cells, r²SCAN+rVV10 passed none and missed 1, as the members' records say. A doped cell is one arrangement in one shape of cell, either of which can decide the sign of a change."]}, {"quantity": "the gap, in eV", "methods_and_checks": ["DFT in VASP at 0 K, in small ordered cells, from structures that the learned potential PET-MAD proposed. Each functional has its own relaxations, but for the hybrids and any G₀W₀, which are on the r²SCAN+rVV10 structures. Of the checks against measurements that bear on such cells, HSE06 passed 1 and missed none, as the members' records say. A doped cell is one arrangement in one shape of cell, either of which can decide the sign of a change."], "agreement": {"margin": 0.02, "all methods": {"on_each_pair's_order": {"agree": 4, "disagree": 1, "too_close_to_tell": 5}}, "LDA against r²SCAN+rVV10": {"on_each_pair's_order": {"agree": 5, "disagree": 0, "too_close_to_tell": 5}, "mean_difference": -0.414, "mean_absolute_difference_as_percent_of_the_mean_size": 17.6}, "HSE06 against r²SCAN+rVV10": {"on_each_pair's_order": {"agree": 6, "disagree": 0, "too_close_to_tell": 4}, "mean_difference": 1.19, "mean_absolute_difference_as_percent_of_the_mean_size": 50.7}, "dielectric-dependent hybrid against r²SCAN+rVV10": {"on_each_pair's_order": {"agree": 6, "disagree": 0, "too_close_to_tell": 4}, "mean_difference": 1.01, "mean_absolute_difference_as_percent_of_the_mean_size": 43.0}}}]}